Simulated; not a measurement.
{"formula": "Pt3B2", "space_group": "R-3c", "property": "surface energy and work function", "of": {"face": "(0 0 0 1)", "termination": "B, with 3 Pt at 0.82 Å beneath it as cut"}, "method": {"name": "r²SCAN on a slab", "program": "dft", "known_error": "In our r²SCAN tests, work functions were 0.2 eV too low on average and up to 0.7 (37 faces of 16 crystals), and five elements' mean surface energies within 21% of measurement; compounds' are untested."}, "notes": ["The surface stress is rough: in our test on one face of a metal, it went from 0.8 to 1.9 N/m with the mesh and the thickness.", "The cut breaks 29.8 Pt–Pt (2.79 to 2.85 Å) and 19.8 Pt–B (2.27 Å) bonds per nm², besides 6.6 B–B (2.41 Å) contacts, for the two new faces together.", "The slab is bare and stoichiometric. A learned potential (PET-OMat) chose its cut and starting positions, from which r²SCAN relaxed it. A reconstruction may have been missed, and no other thickness was tried.", "The values leave out spin–orbit coupling."], "values": {"surface_energy_J_per_m2": 1.56, "work_function_eV": 5.18, "tensile_surface_stress_averaged_over_directions_N_per_m": 2.6, "outer_atoms_move_out_from_slab_middle_A": {"B": -0.47}}, "structure": {"cell": {"a": 5.91, "c": 12.185}, "sites": [["Pt", "18e", 0.3245, 0, 0.25], ["B", "12c", 0, 0, 0.1509]], "relaxed_in": "r²SCAN", "starting_structure": "a calculated one from the Alexandria database", "slab": {"atoms": 30, "thickness_A": 12.2, "surface_cell": {"a": 5.91, "b": 5.91, "gamma": 120.0}}}, "ground_state": {"method": "r²SCAN", "program": "dft", "energy_above_hull_meV_per_atom": 10, "magnetic_order": "none"}, "run_times": {"this_property": ["The learned potential PET-OMat, first guess at the structure, which DFT may not use (10 atoms): 13 s on 4 vCPUs (Intel Xeon).", "The learned potential PET-OMat, screening and relaxations of candidate slabs, 3 runs (at most 112 atoms): from 53 s (1 face) to 3.0 min (13 faces) on 16 vCPUs, summing to 4.8 min.", "r²SCAN relaxation in a fixed cell (30 atoms, 49 k-points, cell with vacuum, 5 steps): 22 s on 16 vCPUs (AMD EPYC).", "r²SCAN single point, 2 runs: 28 s (10 atoms, 1,870 k-points) and 30 s (30 atoms, 110 k-points, cell with vacuum) on 16 vCPUs (AMD EPYC).", "r²SCAN single point (10 atoms, 1,600 k-points): 41 s on 4 vCPUs (Intel Xeon 6975P-C).", "r²SCAN relaxation in a fixed cell, 2 runs (30 atoms, 49 k-points, cell with vacuum): 22 s (5 steps) and 74 s (7 steps) on 16 vCPUs (Intel Xeon).", "r²SCAN single point, 3 runs: from 23 s (10 atoms, 1,694 k-points) to 34 s (30 atoms, 121 k-points, cell with vacuum) on 16 vCPUs, summing to 86 s.", "Together these used 2.5 vCPU-hours.", "These runs were for 3 cuts of its faces together."]}}